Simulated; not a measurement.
{"formula": "Ho2HgO4", "space_group": "C2/m", "property": "orbital make-up of the electronic states", "method": {"name": "r²SCAN, with Löwdin's projections of the states", "program": "our DFT code", "known_error": "In our tests on 61 crystals, our DFT code and VASP agreed within 0.05 eV on a centre and 1 point on a share nine times in ten, but another choice of orbitals often changes a share by 10 to 60% of itself, and typically moves a centre by 0.1 eV, or by 0.3 for an early metal's d and 0.7 for a metal's p."}, "notes": ["Our DFT code projects the states on free atoms' orbitals, made orthogonal by Löwdin's method, and our own script averages over energy, so counts and shares are approximate.", "A shell's centre is the mean energy of the middle 80% of its filled states, over all its element's atoms, and its marks are the means around their 10% and 90% points. Its count includes its share of the bonds, so a formally empty shell has one too.", "What a shell has below the lowest energy that is counted, as in the 2s bands of N, O and F, is left out, so its count can be short.", "Energies are from the valence-band top, and states are counted down to −12 eV, or −17 for Hg 5d. A shell may have gaps between its marks, so its centre is a mean and needn't be a level. Weight in a distant band can pull a mark far out, and the centre too.", "The shares of the highest filled and the lowest empty state are means over any states that are degenerate with them. Those within 0.3 eV can differ, since a flatter band nearby can outweigh that state.", "The d shell of Ho is wide enough to take in part of the neighbours' states, so its weight in the filled states can be too high.", "These states are calculated without spin–orbit coupling, which would split Hg 5d.", "The remaining notes are on the crystal's structure and ground state.", "Ho is calculated as trivalent, with its 4f electrons held in the core, so their moment and levels are left out. Its PAW file is pslibrary's, regenerated with an added f projector that was set by agreement with VASP.", "The gap in r²SCAN is usually too narrow, but the 4f levels that are left out, above all Pr's and Tb's, can really lie inside a wide gap, and make the real one narrower still.", "The ground state's values with spin–orbit coupling are our DFT code's without it, plus the changes that VASP finds in r²SCAN, since our DFT code can't add it with our PAW files that hold 4f electrons in the core."], "caution": "Some of these results are doubtful; see the notes after them.", "values": {"filled_shells": {"Ho 5d": {"electrons_per_atom": 1.2, "centre_eV": -2.36, "lower_mark_eV": -4.4, "upper_mark_eV": -0.8}, "Hg 5d": {"electrons_per_atom": 9.6, "centre_eV": -6.04, "lower_mark_eV": -6.8, "upper_mark_eV": -3.7}, "O 2p": {"electrons_per_atom": 5.0, "centre_eV": -1.73, "lower_mark_eV": -4.1, "upper_mark_eV": -0.4}}, "shares_within_0.3_eV_of_the_valence_band_top_percent": {"O 2p": 88, "Hg 5d": 4, "Ho 5d": 3, "the rest": 4}, "shares_within_0.3_eV_of_the_conduction_band_bottom_percent": {"O 2p": 32, "Hg 5d": 13, "Ho 5d": 5, "the rest": 50}, "shares_of_the_highest_filled_state_percent": {"O 2p": 86, "Hg 5d": 6, "Ho 5d": 3, "the rest": 5}, "shares_of_the_lowest_empty_state_percent": {"O 2p": 30, "Hg 5d": 14, "Ho 5d": 6, "the rest": 50}}, "structure": {"cell": {"a": 13.477, "b": 3.58, "c": 10.008, "beta": 122.64}, "sites": [["Ho", "4i", 0.1188, 0, 0.4617], ["Ho", "4i", 0.3401, 0, 0.1993], ["Hg", "4i", 0.3869, 0, 0.8387], ["O", "4i", 0.0825, 0, 0.6526], ["O", "4i", 0.2669, 0, 0.3872], ["O", "4i", 0.298, 0, 0.946], ["O", "4i", 0.4653, 0, 0.7181]], "relaxed_in": "r²SCAN", "starting_structure": "a measured one from the Crystallography Open Database"}, "ground_state": {"method": "r²SCAN", "program": "our DFT code", "energy_above_hull_meV_per_atom": 0, "magnetic_order_without_4f_moments": "none"}, "notes_on_the_results": {"notes": ["The rest of the states lies in shells that aren't named, such as most elements' outer s, or in no orbital, as between the atoms. At the conduction-band bottom it is so large that the named shells are a poor description. Most metals' empty p shells aren't projected on, so their neighbours' counts and shares take in part of that weight."]}, "run_times": {"this_property": ["Our DFT code, r²SCAN single point with density of states (14 atoms, 8×8×8 k-mesh, 17×17×17 k-mesh for the density of states): 99 s on 16 vCPUs (AMD EPYC)."]}}